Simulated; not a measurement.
{"formula": "Ti2Ni2GaSb", "space_group": "I-42d", "property": "self-trapping of a carrier as a small polaron", "of": {"carrier": "hole"}, "method": {"name": "r²SCAN supercell at one k-point, searched from several distortions in PBEsol, with the carrier's self-interaction avoided by taking its energy from an orbital of the distorted, neutral cell and its forces from a run with a twentieth of it", "program": "VASP 6.6.1, with our DFT code for the permittivities", "known_error": "In 34 cases in oxides and halides, of which only three were free holes, it agreed with measurement on whether a carrier traps itself."}, "notes": ["The values leave out spin–orbit coupling.", "The remaining notes are on the crystal's structure and ground state.", "In an intermetallic compound, boride, carbide or silicide of a transition metal, the gap in r²SCAN can be too wide as well as too narrow."], "values": {"trapping_energy_eV": 0.0}, "structure": {"cell": {"a": 5.783, "c": 11.537}, "sites": [["Ti", "8c", 0, 0, 0.2422], ["Ni", "8d", 0.2453, 0.25, 0.125], ["Ga", "4a", 0, 0, 0], ["Sb", "4b", 0, 0, 0.5]], "relaxed_in": "r²SCAN", "starting_structure": "a calculated one from the Open Quantum Materials Database"}, "ground_state": {"method": "r²SCAN", "program": "our DFT code", "energy_above_hull_meV_per_atom": 0, "magnetic_order": "none"}, "notes_on_the_results": {"notes": ["The supercell has 60 atoms, and its images lie 10.8 Å apart. In that cell, at one mean-value k-point, away from Γ, VASP relaxed three starting distortions with PBEsol, in which none bound the hole, and then the likeliest of them with r²SCAN. In r²SCAN, at that k-point, the undistorted cell's highest filled orbital is 67% on Ti, 22% on Ni and 8% on Ga, counting only what lies within spheres about the atoms.", "No self-trapped hole was found. From the likeliest starting structure it spread too far to count as localised in both functionals, even when the forces that it exerts on the atoms were artificially increased. So the trapping energy is given as 0. A large polaron, wider than the cell, isn't ruled out.", "A starting distortion around a single atom was calculated for Ti, Ni and Ga, and for no other element. A lower state may have been missed, since the starting structures covered not the site of Sb. The ions of Ni are kept low-spin, and the method hasn't been tested on them."]}, "run_times": {"this_property": ["Our DFT code, r²SCAN single point (12 atoms, 75 k-points): 10 s on 4 vCPUs (AMD EPYC).", "Our DFT code, r²SCAN DFPT Γ-point phonons, permittivity and Born charges with their ground state (12 atoms, 200 k-points, further k-points of its own for the field's response): 89 s on 16 vCPUs (AMD EPYC)."]}}